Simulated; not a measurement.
{"series": "Responses to fields and strains: Fluorite oxides with 2 Ce on cation sites, in a cell of 32 formula units, as a (111) film at +2% strain", "what_changes": "the host", "about": "These values are gathered from the members' own records, and the series may have further members that aren't given here. A pair of members is compared in the methods that have both. The methods disagree on it if two put it in opposite orders, each by more than any stated margin, and it's otherwise too close to tell if one is within that margin. Signs are counted likewise. A percentage is null where the mean size is within the margin. Agreement between methods doesn't show that they're right.", "quantities": [{"quantity": "the polar phase's static permittivity normal to the film", "methods_and_checks": ["DFT, for one domain at 0 K, from structures that the learned potential PET-MAD proposed. Each functional has its own relaxations. Against measurements, the static permittivity of stress-free cells in r²SCAN+rVV10 had errors of −31 to +145% (8 values) in HfO2 and its alloys and −11 to +27% (6 values) in ZrO2 and its alloys."], "members": [{"member": "Hf0.5Zr0.5O2", "r²SCAN+rVV10": 25.3, "r²SCAN": 26.4, "PBEsol": 26.8, "LDA": 25.1}, {"member": "HfO2", "r²SCAN+rVV10": 22.9, "r²SCAN": 23.9, "PBEsol": 24.4, "LDA": 23.0}, {"member": "ZrO2", "r²SCAN+rVV10": 28.3, "r²SCAN": 29.6, "PBEsol": 29.8, "LDA": 27.7}], "agreement": {"margin": 0.3, "all methods": {"on_each_member's_sign": {"agree": 3, "disagree": 0}, "on_each_pair's_order": {"agree": 3, "disagree": 0}}, "r²SCAN against r²SCAN+rVV10": {"on_each_member's_sign": {"agree": 3, "disagree": 0}, "on_each_pair's_order": {"agree": 3, "disagree": 0}, "mean_difference": 1.13, "mean_absolute_difference_as_percent_of_the_mean_size": 4.4, "mean_absolute_difference_in_changes_between_members_as_percent_of_their_mean_size": 5.6}, "PBEsol against r²SCAN+rVV10": {"on_each_member's_sign": {"agree": 3, "disagree": 0}, "on_each_pair's_order": {"agree": 3, "disagree": 0}, "mean_difference": 1.5, "mean_absolute_difference_as_percent_of_the_mean_size": 5.9, "mean_absolute_difference_in_changes_between_members_as_percent_of_their_mean_size": 0.0}, "LDA against r²SCAN+rVV10": {"on_each_member's_sign": {"agree": 3, "disagree": 0}, "on_each_pair's_order": {"agree": 3, "disagree": 0}, "mean_difference": -0.233, "mean_absolute_difference_as_percent_of_the_mean_size": 1.2, "mean_absolute_difference_in_changes_between_members_as_percent_of_their_mean_size": 13.0}}}, {"quantity": "the polar phase's e33, in C/m²", "methods_and_checks": ["DFT, for one domain at 0 K, from structures that the learned potential PET-MAD proposed. Each functional has its own relaxations. Signs are for an axis along the polarisation, as counted from the fluorite structure. This quantity wasn't checked against measurements in HfO2 or ZrO2."], "members": [{"member": "Hf0.5Zr0.5O2", "r²SCAN+rVV10": -1.53, "r²SCAN": -1.52, "PBEsol": -1.44, "LDA": -1.49}, {"member": "HfO2", "r²SCAN+rVV10": -1.46, "r²SCAN": -1.51, "PBEsol": -1.38, "LDA": -1.39}, {"member": "ZrO2", "r²SCAN+rVV10": -1.67, "r²SCAN": -1.61, "PBEsol": -1.56, "LDA": -1.65}], "agreement": {"margin": 0.015, "all methods": {"on_each_member's_sign": {"agree": 3, "disagree": 0}, "on_each_pair's_order": {"agree": 2, "disagree": 0, "too_close_to_tell": 1}}, "r²SCAN against r²SCAN+rVV10": {"on_each_member's_sign": {"agree": 3, "disagree": 0}, "on_each_pair's_order": {"agree": 2, "disagree": 0, "too_close_to_tell": 1}, "mean_difference": 0.00667, "mean_absolute_difference_as_percent_of_the_mean_size": 2.6, "mean_absolute_difference_in_changes_between_members_as_percent_of_their_mean_size": 52.4}, "PBEsol against r²SCAN+rVV10": {"on_each_member's_sign": {"agree": 3, "disagree": 0}, "on_each_pair's_order": {"agree": 3, "disagree": 0}, "mean_difference": 0.0933, "mean_absolute_difference_as_percent_of_the_mean_size": 6.0, "mean_absolute_difference_in_changes_between_members_as_percent_of_their_mean_size": 14.3}, "LDA against r²SCAN+rVV10": {"on_each_member's_sign": {"agree": 3, "disagree": 0}, "on_each_pair's_order": {"agree": 3, "disagree": 0}, "mean_difference": 0.0433, "mean_absolute_difference_as_percent_of_the_mean_size": 2.8, "mean_absolute_difference_in_changes_between_members_as_percent_of_their_mean_size": 23.8}}}, {"quantity": "the polar phase's d33 with its plane clamped, in pm/V", "methods_and_checks": ["DFT, for one domain at 0 K, from structures that the learned potential PET-MAD proposed. Each functional has its own relaxations. Signs are for an axis along the polarisation, as counted from the fluorite structure. This quantity wasn't checked against measurements in HfO2 or ZrO2."], "members": [{"member": "Hf0.5Zr0.5O2", "r²SCAN+rVV10": -1.71, "r²SCAN": -2.0, "PBEsol": -1.4, "LDA": -0.97}, {"member": "HfO2", "r²SCAN+rVV10": -1.5, "r²SCAN": -1.86, "PBEsol": -1.3, "LDA": -0.89}, {"member": "ZrO2", "r²SCAN+rVV10": -1.44, "r²SCAN": -1.53, "PBEsol": -1.06, "LDA": -0.6}], "agreement": {"margin": 0.05, "all methods": {"on_each_member's_sign": {"agree": 3, "disagree": 0}, "on_each_pair's_order": {"agree": 3, "disagree": 0}}, "r²SCAN against r²SCAN+rVV10": {"on_each_member's_sign": {"agree": 3, "disagree": 0}, "on_each_pair's_order": {"agree": 3, "disagree": 0}, "mean_difference": -0.247, "mean_absolute_difference_as_percent_of_the_mean_size": 15.9, "mean_absolute_difference_in_changes_between_members_as_percent_of_their_mean_size": 100.0}, "PBEsol against r²SCAN+rVV10": {"on_each_member's_sign": {"agree": 3, "disagree": 0}, "on_each_pair's_order": {"agree": 3, "disagree": 0}, "mean_difference": 0.297, "mean_absolute_difference_as_percent_of_the_mean_size": 19.1, "mean_absolute_difference_in_changes_between_members_as_percent_of_their_mean_size": 66.7}, "LDA against r²SCAN+rVV10": {"on_each_member's_sign": {"agree": 3, "disagree": 0}, "on_each_pair's_order": {"agree": 3, "disagree": 0}, "mean_difference": 0.73, "mean_absolute_difference_as_percent_of_the_mean_size": 47.1, "mean_absolute_difference_in_changes_between_members_as_percent_of_their_mean_size": 85.2}}}, {"quantity": "the tetragonal phase's static permittivity normal to the film, with its fourfold axis at about 55° to the film's normal", "methods_and_checks": ["DFT, for one domain at 0 K, from structures that the learned potential PET-MAD proposed. Each functional has its own relaxations. Against measurements, the static permittivity of stress-free cells in r²SCAN+rVV10 had errors of −31 to +145% (8 values) in HfO2 and its alloys and −11 to +27% (6 values) in ZrO2 and its alloys."], "members": [{"member": "Hf0.5Zr0.5O2", "note": "In every method the tetragonal cell has distorted with the cell's own period, and only 10 to 23% of the Hf and Zr that could have eight bonds keep them. That can halve its permittivity.", "r²SCAN+rVV10": 26.1, "r²SCAN": 27.2, "PBEsol": 27.7, "LDA": 26.2}, {"member": "HfO2", "note": "In every method the tetragonal cell has distorted with the cell's own period, and only 7 to 20% of the Hf and Zr that could have eight bonds keep them. That can halve its permittivity.", "r²SCAN+rVV10": 24.1, "r²SCAN": 24.8, "PBEsol": 25.7, "LDA": 24.8}, {"member": "ZrO2", "note": "In r²SCAN and PBEsol the tetragonal cell has distorted with the cell's own period, and only 33% of the Hf and Zr that could have eight bonds keep them. That can halve its permittivity. The other methods are in a less distorted form. The tetragonal phase's ions don't respond linearly to fields of ±1 MV/cm in r²SCAN+rVV10, so its linear values may hold only for much smaller ones.", "r²SCAN+rVV10": 32.9, "r²SCAN": 50.9, "PBEsol": 40.2, "LDA": 30.6}], "agreement": {"margin": 0.3, "all methods": {"on_each_member's_sign": {"agree": 3, "disagree": 0}, "on_each_pair's_order": {"agree": 3, "disagree": 0}}, "r²SCAN against r²SCAN+rVV10": {"on_each_member's_sign": {"agree": 3, "disagree": 0}, "on_each_pair's_order": {"agree": 3, "disagree": 0}, "mean_difference": 6.6, "mean_absolute_difference_as_percent_of_the_mean_size": 23.8, "mean_absolute_difference_in_changes_between_members_as_percent_of_their_mean_size": 196.6}, "PBEsol against r²SCAN+rVV10": {"on_each_member's_sign": {"agree": 3, "disagree": 0}, "on_each_pair's_order": {"agree": 3, "disagree": 0}, "mean_difference": 3.5, "mean_absolute_difference_as_percent_of_the_mean_size": 12.6, "mean_absolute_difference_in_changes_between_members_as_percent_of_their_mean_size": 64.8}, "LDA against r²SCAN+rVV10": {"on_each_member's_sign": {"agree": 3, "disagree": 0}, "on_each_pair's_order": {"agree": 3, "disagree": 0}, "mean_difference": -0.5, "mean_absolute_difference_as_percent_of_the_mean_size": 3.7, "mean_absolute_difference_in_changes_between_members_as_percent_of_their_mean_size": 34.1}}}, {"quantity": "the monoclinic phase's static permittivity normal to the film, with its long axis (when stress-free) at about 55° to the film's normal, its twofold axis at about 55° to the film's normal and the normal within its obtuse angle", "methods_and_checks": ["DFT, for one domain at 0 K, from structures that the learned potential PET-MAD proposed. Each functional has its own relaxations. Against measurements, the static permittivity of stress-free cells in r²SCAN+rVV10 had errors of −31 to +145% (8 values) in HfO2 and its alloys and −11 to +27% (6 values) in ZrO2 and its alloys."], "members": [{"member": "Hf0.5Zr0.5O2", "r²SCAN+rVV10": 21.7, "r²SCAN": 22.1, "PBEsol": 22.5, "LDA": 21.3}, {"member": "HfO2", "r²SCAN+rVV10": 20.4, "r²SCAN": 20.8, "PBEsol": 21.3, "LDA": 20.3}, {"member": "ZrO2", "r²SCAN+rVV10": 23.2, "r²SCAN": 23.6, "PBEsol": 23.9, "LDA": 22.5}], "agreement": {"margin": 0.2, "all methods": {"on_each_member's_sign": {"agree": 3, "disagree": 0}, "on_each_pair's_order": {"agree": 3, "disagree": 0}}, "r²SCAN against r²SCAN+rVV10": {"on_each_member's_sign": {"agree": 3, "disagree": 0}, "on_each_pair's_order": {"agree": 3, "disagree": 0}, "mean_difference": 0.4, "mean_absolute_difference_as_percent_of_the_mean_size": 1.8, "mean_absolute_difference_in_changes_between_members_as_percent_of_their_mean_size": 0.0}, "PBEsol against r²SCAN+rVV10": {"on_each_member's_sign": {"agree": 3, "disagree": 0}, "on_each_pair's_order": {"agree": 3, "disagree": 0}, "mean_difference": 0.8, "mean_absolute_difference_as_percent_of_the_mean_size": 3.7, "mean_absolute_difference_in_changes_between_members_as_percent_of_their_mean_size": 7.1}, "LDA against r²SCAN+rVV10": {"on_each_member's_sign": {"agree": 3, "disagree": 0}, "on_each_pair's_order": {"agree": 3, "disagree": 0}, "mean_difference": -0.4, "mean_absolute_difference_as_percent_of_the_mean_size": 1.8, "mean_absolute_difference_in_changes_between_members_as_percent_of_their_mean_size": 21.4}}}]}